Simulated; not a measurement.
{"formula": "CaO", "space_group": "Fm-3m", "property": "barrier to an ion's migration", "of": {"ion": "Ca", "charge": 2, "mechanism": "vacancy", "path": "the easiest"}, "method": {"name": "HSE06 in a supercell, on paths from nudged elastic bands in the learned potential PET-MAD", "program": "The DFT code, with UPET 0.3.1 and ASE 3.30 for the paths", "known_error": "In our tests on 21 barriers of charged defects in insulators, nearly all of them vacancies, HSE06 missed the measured one by 0.16 eV on average and was too low in 17, where r²SCAN missed by 0.13 eV."}, "notes": ["The barrier is the least energy, above the lowest form of one isolated vacancy, at which the hops that were found join into an endless path. The energy to make the vacancy, its binding to other defects, and zero-point motion are left out.", "The supercell has 54 atoms and repeats every 10.2 Å, with the crystal's lattice held. The vacancy is made by removing Ca²⁺, against a uniform background charge, so no polaron goes with it. The lattice is r²SCAN's, and HSE06's own could give another barrier. The potential has no notion of charge, so its own energies may be those of another charge.", "The potential's own values, the neighbours at the saddle and the size corrections come from structures that the learned potential PET-MAD relaxed and DFT didn't. The potential was trained on r²SCAN, and has no notion of charge.", "Each energy has its own size correction, for the strain between the defect and its periodic copies, which the potential finds in a cell of 324 atoms. By a sum over point charges, the charge's interaction with its copies makes the barrier too high by about 1.0 eV divided by the static permittivity, which wasn't calculated.", "HSE06 samples the supercell's whole zone with one special k-point.", "Fixed settings of the search for hops, unless a run says otherwise: BFGS relaxes the defect's forms to 0.015 eV/Å or for 150 steps, whichever comes first. A band starts with 5 to 9 images between its ends, and has springs of 1 eV/Å² and the improved tangent. FIRE moves it to 0.3 eV/Å or for 25 steps, and then, with its top image climbing and looser limits for the others, to 0.04 eV/Å or for 80 steps. A band that passes a resting place is split there. A top image that hasn't settled is then moved on its own, by BFGS. A hop is given up if its ends relax to other places, if over 0.12 eV/Å is left on its top image, or if an atom jumps over 2.2 Å between images. In a larger cell BFGS relaxes each form and saddle to 0.01 eV/Å or for 110 steps, with a saddle kept from moving along its band. Any band still running 120 minutes into the search is stopped, and so is any relaxation at 180 minutes.", "Fixed settings of DFT's correction of a hop: it takes up to 10 quasi-Newton steps, which start from the potential's force constants and move no atom over 0.2 Å. They end once the next is predicted to change the energy by under 0.02 eV, or 0.06 after the last that is allowed, and that change is added. A saddle whose first forces reach 0.15 eV/Å (rms) is also tested by a step off it, if any step is left. HSE06 takes its own such steps after the semilocal functional's, from that one's geometry and force constants wherever it has settled the cell.", "The remaining notes are on the crystal's structure and ground state.", "The gap in r²SCAN is typically 20 to 30% too narrow, by our tests."], "caution": "Some of these results are doubtful; see the notes after them.", "values": {"barrier_eV": 1.97, "path_crosses_the_crystal": "in all three directions", "hops_calculated_in_DFT": [{"between": "two Ca sites", "length_Å": 3.39, "direction": "along ⟨110⟩", "saddle_above_the_lowest_form_eV": 1.97}], "neighbours_of_the_moving_ion": {"at_the_limiting_saddle": "2 O at 2.08 Å, 4 more O at 2.85 to 2.89 Å and 4 Ca at 3.05 Å", "nearest_other_atom_there": "Ca at 3.83 Å", "nearest_O_there_had_they_not_moved": "1.70 Å", "nearest_O_when_it_is_on_its_lattice_site": "6 at 2.40 Å"}, "size_correction_in_the_barrier_eV": -0.09, "by_the_learned_potential_alone": {"barrier_eV": 2.0, "energies_along_the_limiting_hop_without_size_correction_eV": [0.0, 0.52, 1.53, 2.09, 1.62, 0.56, 0.0], "limiting_hop_bows_by_Å": 0.0}}, "structure": {"cell": {"a": 4.795}, "sites": [["Ca", "4a", 0, 0, 0], ["O", "4b", 0.5, 0.5, 0.5]], "relaxed_in": "r²SCAN", "starting_structure": "a measured one from the Crystallography Open Database"}, "ground_state": {"method": "r²SCAN", "program": "dft", "energy_above_hull_meV_per_atom": 0, "magnetic_order": "none"}, "notes_on_the_results": {"notes": ["For the vacancy and the saddle, DFT's energy is that of a structure which the potential relaxed and DFT didn't, since DFT's forces on it were already small.", "For comparison, r²SCAN by the DFT code puts the limiting saddle 2.00 eV above the same form of the vacancy, with the same correction for the cell's size, where HSE06 has 1.97. The semilocal functional's forces were already small for the vacancy and the saddle, which it left as the potential had relaxed them.", "On the vacancy and the saddle as the potential had relaxed them, HSE06 found forces of 0.03 and 0.04 eV/Å (rms), so small that the gain from relaxing was only estimated.", "In the supercell the potential has 2.09 eV for the saddle that limits its own easiest path, and on the same structures, with no atom moved, a second potential, PET-OMat, has 1.88 eV.", "The search follows a limited number of forms and hops, and can miss a lower path. Of 2 candidate hops, 1 was followed to a saddle."]}, "run_times": {"this_property": ["HSE06 single point, 3 runs: from 4 s (2 atoms, 5×5×5 k-mesh) to 23 s (53 atoms, 1 k-point, charged cell) on 16 vCPUs (AMD EPYC), summing to 49 s.", "r²SCAN single point, 3 runs: from 2 s (2 atoms, 5×5×5 k-mesh) to 25 s (53 atoms, 1 k-point, charged cell) on 4 vCPUs, summing to 51 s.", "The learned potential PET-MAD, relaxations and nudged elastic bands for a vacancy's hops (53 atoms, at least 1 path, minima and saddles relaxed again with 323 atoms): 2.5 min on 16 vCPUs (AMD EPYC).", "The learned potential PET-MAD, finite-difference Hessian to precondition DFT's steps, 2 runs (53 atoms): 46 to 52 s each on 4 vCPUs (AMD EPYC).", "Together these used 64 vCPU-minutes."]}}